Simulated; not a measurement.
{"formula": "BiMg2ScO6", "space_group": "R3", "property": "spontaneous polarisation and its reversal", "method": {"name": "r²SCAN, by the Berry phase along a path from a relaxed non-polar structure, at 0 K", "program": "The DFT code, with our own scripts for that structure, the path, the branch and the barrier", "known_error": "In our tests on 22 ferroelectric phases, the polarisation at 0 K was typically 28% from the one measured at finite temperature and usually too high, by half or more in all five with barriers under 5 meV per atom. At worst it was 6.6 times the measured one in SrBi₂Ta₂O₉ and 3.5 times in Sn₂P₂S₆, or 1.9 and 2.3 times other published values, which we took up only after seeing those misses. No measurement tests the barrier or the field."}, "notes": ["The polarisation is the change from the reference, a non-polar structure halfway to the reversed crystal, on the one branch that the Berry phase follows over 7 points of a path from there to the crystal, which are interpolated and not relaxed. It is the charge that this route carries, and one that moves other atoms, or turns whole molecules, can give another size or the opposite sign.", "The reference was relaxed with its symmetry held, and is given with its own axes, origin and order of sites.", "The shifts of the crystal's sites run from the reference to the crystal, and are measured from the mean of the O atoms.", "The ideal field comes from the path's steepest slope of the energy against the polarisation, with the whole crystal turning over at once. Real crystals switch at far lower fields, by moving the walls between domains, if they don't break down first.", "Of five far references that were found, DFT was given only the two that a learned potential, PET-OMat, chose after relaxing each itself. No value here is the potential's.", "References were sought only in the crystal's primitive cell. An antipolar order that needs a larger cell wasn't tried, and could lie far lower, even below the crystal.", "Where a cation has a lone pair, as Pb, Bi and Sn can, r²SCAN can greatly overstate the polar distortion, as it did in PbTiO₃ and Sn₂P₂S₆.", "The values leave out spin–orbit coupling.", "The remaining notes are on the crystal's structure and ground state.", "The gap in r²SCAN is typically 20 to 30% too narrow, by our tests."], "caution": "Some of these results are doubtful; see the notes after them.", "values": {"spontaneous_polarisation_μC_per_cm2": 77.2, "switching_barrier_upper_bound_meV_per_atom": 107, "polar_well_depth_upper_bound_meV_per_atom": 49.3, "ideal_switching_field_upper_bound_MV_per_cm": 70.7, "its_components_along_the_axes_μC_per_cm2": {"c": -77.2}, "quanta_between_branches_μC_per_cm2": {"c": 198}, "shifts_along_the_polarisation_Å": {"Bi": 0.26, "Mg1": 0.17, "Mg2": 1.58, "Sc": 0.33, "O1": 0.13, "O2": -0.13}, "reference_band_gap_eV": 2.49, "reference_energy_above_the_crystal_meV_per_atom": 49.3, "reference_structure": {"space_group": "R-3", "cell": {"a": 5.324, "c": 14.677}, "sites": [["Bi", "3a", 0, 0, 0], ["Mg", "6c", 0, 0, 0.2008], ["Sc", "3b", 0, 0, 0.5], ["O", "18f", 0.0155, 0.3101, 0.0924]]}}, "structure": {"cell": {"a": 5.294, "c": 14.24}, "sites": [["Bi", "3a", 0, 0, 0], ["Mg", "3a", 0, 0, 0.2075], ["Mg", "3a", 0, 0, 0.7069], ["Sc", "3a", 0, 0, 0.4955], ["O", "9b", 0.034, 0.6692, 0.7683], ["O", "9b", 0.0336, 0.3659, 0.2687]], "relaxed_in": "r²SCAN", "starting_structure": "a calculated one from the Alexandria database"}, "ground_state": {"method": "r²SCAN", "program": "dft", "energy_above_hull_meV_per_atom": 5, "magnetic_order": "none"}, "notes_on_the_results": {"notes": ["The path has a hump, 48% of the way from the crystal to the reference. It may be far smaller or absent on a better path, and another route could be easier. Without the hump, the barrier would be the reference's own height.", "The path has a gap at every point that was calculated.", "Another reference, in space group R32, lies 238 meV per atom above the crystal. It gives no polarisation, since it has no gap, or one under 0.15 eV, in r²SCAN (whose gaps are usually too narrow).", "The search went on to far references, which take a large shear, or a shift of over 1.2 Å for some atom or 0.56 Å as a root mean square. Their paths' values are printed only for comparison, since a real crystal may well not switch by so long a route.", "A far one, in space group R-3m, lies 476 meV per atom above the crystal. Its unrelaxed path's barrier is 476 meV per atom, and it carries 77.2 μC/cm².", "A far one, in space group P-1, lies 352 meV per atom above the crystal. It gives no polarisation, since it has no gap, or one under 0.15 eV, in r²SCAN (whose gaps are usually too narrow)."]}, "run_times": {"this_property": ["r²SCAN relaxation, 4 runs (10 atoms): from 9 s (4×4×4 k-mesh, 2 steps) to 36 s (108 k-points, 10 steps) on 4 vCPUs (Intel Xeon), summing to 88 s.", "r²SCAN relaxation, 3 runs (10 atoms): from 10 s (7×7×7 k-mesh, 2 steps) to 15 s (378 k-points, 5 steps) on 16 vCPUs, summing to 39 s.", "r²SCAN single point, 3 runs (10 atoms): from 10 s (320 k-points) to 18 s (7×7×7 k-mesh) on 4 vCPUs, summing to 42 s.", "r²SCAN single point (10 atoms, 800 k-points): 23 s on 16 vCPUs (Intel Xeon).", "r²SCAN single point with band energies, 5 runs (10 atoms): from 4 s (4×4×4 k-mesh, bands at 3 k-points) to 18 s (4×4×4 k-mesh, bands at 60 k-points) on 4 vCPUs, summing to 56 s.", "r²SCAN single point with band energies, 2 runs (10 atoms, 432 k-points): 12 s (bands at 189 k-points) and 14 s (bands at 686 k-points) on 16 vCPUs.", "r²SCAN single point with Berry-phase polarisation, 16 runs (10 atoms, 7×7×7 k-mesh): 8 to 30 s each on 4 vCPUs, summing to 3.5 min.", "The learned potential PET-OMat, screening of polarisation-switching paths (10 atoms, 5 paths): 27 s on 4 vCPUs (AMD EPYC).", "Together these used 52 vCPU-minutes."]}}